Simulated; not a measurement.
{"material": "amorphous Lu₁O₁.₀₉N₀.₂₇ on 4H-SiC", "family": "amorphous insulators on GaN and silicon carbide", "design": {"channel": "4H-SiC", "host": "Lu", "guest": null, "share": 0.2, "nitrogen": 0.2}, "what": "one cell of amorphous Lu₁O₁.₀₉N₀.₂₇", "formula": "Lu44N12O48", "method": "Quenched from the melt with the learned potential PET-MAD, which also gave the vibrations, and relaxed with its cell in r²SCAN (our DFT code). The gap with vibrations is from one snapshot, so its difference from the gap at rest is noisy. A gap is at Γ. It passes over one filled level for every 20 anions, and up to as many empty ones that are spread over fewer than ten atoms. The optical permittivity is from r²SCAN in VASP.", "check_against_measurements": {"summary": "Barriers for holes were compared with 18 photoemission values from three groups, mostly of simple oxides on GaN. A change of insulator within one group's values was 0.63 eV off, against 1.03 eV for predicting no change, but among the metal oxides alone it was hardly better than predicting no change. Barriers for electrons failed the same check (1.6 eV off, no better than no change), and oxynitrides, the interface's own dipole and the other properties are unchecked.", "properties": {"barrier for holes": {"bar": "missed, with an error in a change of 0.63 eV, where 0.5 was allowed and predicting no change gives 1.03", "least_change_taken_as_resolved": "0.65 eV"}}, "failed": {"barrier for electrons": "an error in a change of 1.63 eV, against a bar of 0.50 and 1.60 for predicting no change"}}, "known_limit": "Against 12 measured cases on GaN and SiC, ten of this method's conduction edges were within about 0.8 eV, as often high as low. MgO's was about 3 eV too low, and that of an oxide of Al and Ti 1.5 eV too high. So a change in the barrier for electrons between insulators was no better than predicting none.", "caveats": ["By our own rule, a cell is partly crystallised if its cations' strongest Bragg peak is over half a perfect crystal's. Glassy ones have 0.15 to 0.4 of it, and some lie between.", "The hybrid's gaps of these glasses can miss those of real films by about 2 eV either way. Silica's is 9.9 eV against a measured 8.9 (Afanas'ev and Stesmans, 2000), and MgO's barriers on GaN are 2.3 eV for holes and 0.1 for electrons, against a measured 1.2 and 2.8 (Supardan and colleagues, 2019)."], "quench_ps": 14.1, "partly_crystallised": false, "density_g_cm3": 9.44, "optical_permittivity_zz": 4.155, "gap_ev": {"r2scan": 2.676, "hse06": 3.533, "dielectric_dependent_pbe0": 4.178, "dielectric_dependent_pbe0_with_vibrations": 3.996}, "cations": {"Lu": {"anions_around": 5.909, "median_bond_angstrom": 2.238}}, "largest_force_left_ev_angstrom": 0.016, "structure_from_learned_potential": {"lattice_angstrom": [[11.508, 0.0, 0.0], [0.0, 11.508, 0.0], [0.0, 0.0, 11.508]], "sites_fractional": [["O", 0.4575, 0.2519, 0.1923], ["Lu", 0.5305, 0.2624, 0.5753], ["Lu", 0.4212, 0.6175, 0.5551], ["O", 0.0482, 0.4028, 0.8238], ["Lu", 0.6912, 0.7702, 0.3877], ["Lu", 0.2542, 0.3878, 0.575], ["O", 0.9716, 0.7922, 0.0594], ["Lu", 0.9438, 0.7436, 0.2456], ["O", 0.5201, 0.5144, 0.9478], ["O", 0.2784, 0.58, 0.0404], ["Lu", 0.0493, 0.9682, 0.0838], ["O", 0.0957, 0.6382, 0.9005], ["N", 0.5933, 0.9434, 0.3415], ["O", 0.0216, 0.5785, 0.1729], ["Lu", 0.558, 0.0695, 0.9516], ["Lu", 0.556, 0.8154, 0.7553], ["O", 0.908, 0.4084, 0.3469], ["O", 0.8302, 0.897, 0.432], ["Lu", 0.9828, 0.8173, 0.8514], ["O", 0.5314, 0.2589, 0.9622], ["O", 0.7843, 0.6534, 0.513], ["Lu", 0.9399, 0.5412, 0.507], ["O", 0.0919, 0.166, 0.3807], ["Lu", 0.7606, 0.3067, 0.7435], ["N", 0.5107, 0.7112, 0.4114], ["O", 0.3837, 0.0818, 0.8809], ["O", 0.9943, 0.6448, 0.6629], ["O", 0.21, 0.8732, 0.032], ["O", 0.1377, 0.2234, 0.6135], ["O", 0.603, 0.4087, 0.4806], ["Lu", 0.0854, 0.0011, 0.6799], ["Lu", 0.5891, 0.3833, 0.1009], ["Lu", 0.8904, 0.4379, 0.1591], ["O", 0.3056, 0.9584, 0.3742], ["O", 0.3252, 0.511, 0.4251], ["N", 0.9078, 0.9224, 0.6996], ["O", 0.58, 0.9133, 0.5987], ["Lu", 0.1691, 0.8069, 0.407], ["O", 0.6929, 0.1491, 0.6605], ["Lu", 0.3064, 0.9402, 0.183], ["Lu", 0.3546, 0.1918, 0.0462], ["O", 0.2284, 0.6846, 0.2688], ["O", 0.5688, 0.6447, 0.683], ["O", 0.0704, 0.9387, 0.5028], ["O", 0.2069, 0.0991, 0.1274], ["Lu", 0.2803, 0.9244, 0.8671], ["Lu", 0.5812, 0.1214, 0.2443], ["O", 0.7785, 0.4949, 0.778], ["Lu", 0.226, 0.6931, 0.7341], ["Lu", 0.6897, 0.5858, 0.917], ["Lu", 0.9668, 0.0185, 0.3594], ["O", 0.6089, 0.1756, 0.4246], ["Lu", 0.5765, 0.8715, 0.1636], ["Lu", 0.1621, 0.4452, 0.9809], ["N", 0.279, 0.316, 0.922], ["Lu", 0.8181, 0.1589, 0.0786], ["O", 0.8442, 0.378, 0.5798], ["O", 0.215, 0.3765, 0.2365], ["Lu", 0.4428, 0.3861, 0.8371], ["Lu", 0.6819, 0.5217, 0.612], ["N", 0.1425, 0.8535, 0.7674], ["N", 0.0235, 0.6795, 0.412], ["O", 0.8538, 0.1548, 0.4454], ["N", 0.7191, 0.27, 0.1991], ["Lu", 0.9939, 0.2747, 0.5021], ["Lu", 0.138, 0.5312, 0.326], ["O", 0.1159, 0.095, 0.8472], ["O", 0.6953, 0.0173, 0.0928], ["Lu", 0.1018, 0.2302, 0.2031], ["O", 0.7558, 0.7758, 0.2074], ["O", 0.9018, 0.9674, 0.9485], ["Lu", 0.4555, 0.8843, 0.4647], ["Lu", 0.0107, 0.2422, 0.8958], ["Lu", 0.7046, 0.0331, 0.5034], ["Lu", 0.9513, 0.5552, 0.8115], ["Lu", 0.3843, 0.3656, 0.3123], ["Lu", 0.1459, 0.7011, 0.0803], ["O", 0.3129, 0.5255, 0.6847], ["O", 0.6546, 0.9391, 0.8588], ["N", 0.3837, 0.773, 0.8299], ["Lu", 0.2436, 0.1069, 0.4802], ["Lu", 0.7446, 0.308, 0.388], ["O", 0.4188, 0.7757, 0.1516], ["N", 0.0701, 0.8862, 0.2541], ["Lu", 0.9286, 0.7994, 0.5596], ["N", 0.0074, 0.3232, 0.067], ["N", 0.461, 0.0206, 0.1087], ["O", 0.3556, 0.2554, 0.4613], ["O", 0.0948, 0.4346, 0.4905], ["Lu", 0.4295, 0.6745, 0.9864], ["Lu", 0.7828, 0.8358, 0.0162], ["O", 0.8346, 0.7034, 0.8865], ["O", 0.7455, 0.4901, 0.0582], ["O", 0.5928, 0.3746, 0.7155], ["Lu", 0.2663, 0.1824, 0.7723], ["O", 0.2783, 0.0369, 0.6466], ["O", 0.3003, 0.753, 0.5559], ["Lu", 0.4081, 0.6379, 0.2758], ["Lu", 0.797, 0.0343, 0.7939], ["O", 0.6115, 0.7462, 0.9939], ["O", 0.3808, 0.2921, 0.6835], ["O", 0.9562, 0.0971, 0.1834], ["O", 0.4895, 0.4881, 0.2166], ["N", 0.8283, 0.2012, 0.8848]]}, "structure_after_r2scan": {"lattice_angstrom": [[11.563, -0.071, -0.249], [-0.071, 11.582, 0.212], [-0.249, 0.212, 11.351]], "sites_fractional": [["O", 0.4622, 0.2611, 0.1946], ["Lu", 0.5329, 0.2555, 0.5759], ["Lu", 0.412, 0.6214, 0.5751], ["O", 0.0455, 0.406, 0.8225], ["Lu", 0.6987, 0.7664, 0.383], ["Lu", 0.2614, 0.3812, 0.573], ["O", 0.9711, 0.7889, 0.0536], ["Lu", 0.9441, 0.7429, 0.2423], ["O", 0.5142, 0.5124, 0.9474], ["O", 0.2783, 0.5821, 0.0489], ["Lu", 0.0475, 0.9704, 0.0769], ["O", 0.0951, 0.6359, 0.9041], ["N", 0.6021, 0.9387, 0.3452], ["O", 0.0227, 0.5805, 0.1751], ["Lu", 0.5552, 0.08, 0.9511], ["Lu", 0.5515, 0.8149, 0.7707], ["O", 0.9112, 0.4092, 0.3474], ["O", 0.8354, 0.8916, 0.4263], ["Lu", 0.9741, 0.818, 0.8518], ["O", 0.5306, 0.2633, 0.9638], ["O", 0.7905, 0.6503, 0.5113], ["Lu", 0.9437, 0.5376, 0.5122], ["O", 0.0947, 0.1633, 0.3809], ["Lu", 0.762, 0.3116, 0.7341], ["N", 0.5218, 0.7026, 0.4339], ["O", 0.3771, 0.08, 0.8897], ["O", 0.0033, 0.6402, 0.6668], ["O", 0.2085, 0.8768, 0.0287], ["O", 0.1395, 0.2182, 0.614], ["O", 0.6041, 0.4004, 0.4731], ["Lu", 0.0707, 0.0085, 0.6795], ["Lu", 0.5883, 0.3931, 0.0986], ["Lu", 0.8892, 0.4379, 0.1566], ["O", 0.3108, 0.9556, 0.3785], ["O", 0.3332, 0.5078, 0.4342], ["N", 0.8932, 0.9302, 0.6888], ["O", 0.5791, 0.9181, 0.6081], ["Lu", 0.1709, 0.8081, 0.4075], ["O", 0.6877, 0.1531, 0.6595], ["Lu", 0.3093, 0.9406, 0.1816], ["Lu", 0.3563, 0.1932, 0.0508], ["O", 0.2352, 0.6895, 0.273], ["O", 0.5725, 0.6425, 0.7028], ["O", 0.0751, 0.9405, 0.5019], ["O", 0.21, 0.1007, 0.1306], ["Lu", 0.2772, 0.921, 0.8514], ["Lu", 0.5873, 0.1301, 0.2437], ["O", 0.7804, 0.5001, 0.7532], ["Lu", 0.205, 0.6849, 0.7358], ["Lu", 0.6783, 0.5802, 0.8874], ["Lu", 0.9678, 0.0175, 0.3541], ["O", 0.6131, 0.1698, 0.4264], ["Lu", 0.5814, 0.8865, 0.1648], ["Lu", 0.1655, 0.4454, 0.9866], ["N", 0.2756, 0.3176, 0.9222], ["Lu", 0.8172, 0.1723, 0.0786], ["O", 0.8517, 0.3647, 0.5726], ["O", 0.218, 0.3803, 0.2381], ["Lu", 0.4357, 0.3901, 0.8299], ["Lu", 0.668, 0.5321, 0.596], ["N", 0.1276, 0.8488, 0.7587], ["N", 0.0266, 0.6777, 0.4125], ["O", 0.8578, 0.1484, 0.444], ["N", 0.7244, 0.2797, 0.1994], ["Lu", 0.9985, 0.2733, 0.4952], ["Lu", 0.1401, 0.5337, 0.3282], ["O", 0.1047, 0.0938, 0.851], ["O", 0.6918, 0.0358, 0.0975], ["Lu", 0.1087, 0.2296, 0.2032], ["O", 0.7522, 0.7759, 0.1988], ["O", 0.8933, 0.962, 0.945], ["Lu", 0.4695, 0.8809, 0.4632], ["Lu", 0.0116, 0.2457, 0.8981], ["Lu", 0.7145, 0.0278, 0.5088], ["Lu", 0.9471, 0.554, 0.8178], ["Lu", 0.3907, 0.3686, 0.3147], ["Lu", 0.1477, 0.7029, 0.0807], ["O", 0.3154, 0.5122, 0.6981], ["O", 0.6503, 0.9465, 0.8691], ["N", 0.3755, 0.7677, 0.8285], ["Lu", 0.2448, 0.0966, 0.4873], ["Lu", 0.7483, 0.3073, 0.3939], ["O", 0.4319, 0.7773, 0.1546], ["N", 0.0658, 0.887, 0.2518], ["Lu", 0.9379, 0.7993, 0.5608], ["N", 0.0071, 0.329, 0.0685], ["N", 0.4612, 0.0291, 0.1159], ["O", 0.3563, 0.248, 0.4609], ["O", 0.0997, 0.4347, 0.4931], ["Lu", 0.4301, 0.6696, 0.9913], ["Lu", 0.7748, 0.8244, 0.0059], ["O", 0.8285, 0.7005, 0.8775], ["O", 0.7472, 0.4898, 0.0407], ["O", 0.5897, 0.3799, 0.7119], ["Lu", 0.2587, 0.1821, 0.7797], ["O", 0.27, 0.0303, 0.6648], ["O", 0.2859, 0.7428, 0.5608], ["Lu", 0.4156, 0.6396, 0.2862], ["Lu", 0.7915, 0.0379, 0.7957], ["O", 0.6089, 0.7384, 0.9609], ["O", 0.3832, 0.2787, 0.6862], ["O", 0.9601, 0.0997, 0.1747], ["O", 0.4929, 0.498, 0.2164], ["N", 0.8301, 0.2059, 0.8814]]}, "run_times": ["r²SCAN and HSE06 on the channel's crystal in our DFT code (8 atoms): 8 s on 16 vCPUs (Intel Xeon).", "melt, quench and vibrations of the glass with PET-MAD, 6 runs (104 atoms): 1,142 to 2,724 s each on 4 vCPUs (AMD EPYC, Intel Xeon).", "r²SCAN relaxation of the glass in our DFT code, 6 runs (104 atoms): 261 to 567 s each on 16 vCPUs (AMD EPYC, Intel Xeon).", "levels of the glass in our DFT code, once with HSE06 and twice with dielectric-dependent PBE0, 6 runs (104 atoms): 663 to 1,160 s each on 16 vCPUs (AMD EPYC, Intel Xeon).", "melt and quench of the insulator on the channel with PET-MAD, 10 runs (276 atoms): 730 to 1,706 s each on 16 vCPUs (AMD EPYC, Intel Xeon).", "r²SCAN relaxation of the stack in our DFT code, 10 runs (372 atoms): 313 to 603 s each on 16 vCPUs (AMD EPYC, Intel Xeon)."]}